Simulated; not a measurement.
{"formula": "Sr2SnO4", "space_group": "I4/mmm", "property": "core-level binding energy in X-ray photoemission", "of": {"line": "Sn 3d5/2"}, "method": {"name": "HSE06 without the valence electrons' spin–orbit coupling, with a core electron taken out of one atom in a supercell of 63 atoms, and the valence electrons relaxed (ΔSCF)", "program": "dft", "known_error": "In our tests without moments, this calculation in HSE06 put 15 measured lines of elements past Ti too low by 0.4 to 2.8 eV, so only differences between one element's crystals should be set against measurements."}, "notes": ["The hole leaves the supercell charged. The DFT code adds 0.58 eV for its periodic images, with the electrons' permittivity of 3.6 to 3.7 that it gives in r²SCAN.", "Counted from the valence band's top, an energy tells as much of that top as of the atom's charge, and a spectrum that is counted from the Fermi level would lie higher.", "The energies are the calculation's own, with no measured line to set their scale. In the supercell, the DFT code's search for a lower state of the electrons was off. Satellites, vibrations and surfaces are left out.", "The remaining notes are on the crystal's structure and ground state.", "The gap in r²SCAN is typically 20 to 30% too narrow, by our tests."], "structure": {"cell": {"a": 4.057, "c": 12.622}, "sites": [["Sr", "4e", 0, 0, 0.3537], ["Sn", "2a", 0, 0, 0], ["O", "4c", 0, 0.5, 0], ["O", "4e", 0, 0, 0.1633]], "relaxed_in": "r²SCAN", "starting_structure": "a calculated one from the Materials Project"}, "values": {"binding_energy_from_the_valence_band_top_eV": 480.74, "counted_from": "the valence band's top"}, "ground_state": {"method": "r²SCAN", "program": "dft", "energy_above_hull_meV_per_atom": 6, "magnetic_order": "none"}, "notes_on_the_results": {"notes": ["The same calculation in plain r²SCAN gives 483.95 eV. Part of that difference is the core's own, and alike in all of the element's crystals.", "The energies include +0.08 eV, by which a finer search of the k-points moves their zero in the ground state's own functional.", "The remaining notes are on the crystal's structure and ground state.", "The crystal lies 6 meV per atom above another structure of this formula, one from the Materials Project in space group P4_2/ncm."]}, "run_times": {"this_property": ["HSE06 single point (7 atoms, 36 k-points): 4 s on 16 vCPUs (AMD EPYC).", "r²SCAN DFPT permittivity and Born charges with their ground state (7 atoms, 100 k-points, further k-points of its own for the field's response): 6 s on 4 vCPUs (AMD EPYC).", "pydefect, image-charge correction: 1 s on 4 vCPUs (AMD EPYC).", "HSE06 ΔSCF core-level binding energy from a ground state and a spin-polarised core-hole run (63 atoms, 4 k-points): 7.7 min on 16 vCPUs (AMD EPYC).", "r²SCAN single point (7 atoms, 36 k-points): 3 s on 4 vCPUs (AMD EPYC).", "r²SCAN ΔSCF core-level binding energy from a ground state and a spin-polarised core-hole run (63 atoms, 4 k-points): 23 s on 16 vCPUs (AMD EPYC).", "Together these used 2.2 vCPU-hours."]}}